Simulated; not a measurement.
{"formula": "LaMg2Co", "space_group": "Cmcm", "property": "altermagnetism and spin splitting", "method": {"name": "r²SCAN", "program": "dft", "known_error": "Its classing of a given order agreed with a second analysis for all 137 antiferromagnets in our tests, so it is as sure as the calculated order and structure."}, "notes": ["These values belong to the calculated collinear order, which may well not be the real one, and another order would have others.", "The remaining notes are on the crystal's structure and ground state.", "r²SCAN puts the magnetic metals Cr, Fe and Co too low in energy beside many of their compounds, so one that has been made can seem unstable, most of all where that element is among its competing phases.", "r²SCAN can give a metal moments that are too large, or that the real one lacks, and can choose the wrong order."], "caution": "The crystal's structure or ground state is in some doubt; see the notes after the results.", "values": {"is_altermagnet": false, "largest_spin_moment_within_a_sphere_μB": 1.55}, "structure": {"cell": {"a": 4.042, "b": 10.354, "c": 8.775}, "sites": [["La", "4c", 0, 0.0612, 0.25], ["Mg", "8f", 0, 0.3455, 0.053], ["Co", "4c", 0, 0.7748, 0.25]], "relaxed_in": "r²SCAN", "starting_structure": "a calculated one from the Alexandria database"}, "ground_state": {"method": "r²SCAN", "program": "dft", "energy_above_hull_meV_per_atom": 107, "magnetic_order": "antiferromagnetic"}, "notes_on_the_results": {"notes": ["In the calculated order, spins are parallel out to 4.04 Å, and opposed in half of the Co–Co pairs at 4.86 Å and in none at 5.56 Å. The real crystal's pattern can be another.", "It isn't an altermagnet, since a translation takes one spin's atoms to the other's, which makes the two spins' bands the same at every k-point. None of the orders that were searched is one.", "The remaining notes are on the crystal's structure and ground state.", "In its magnetic order, a distortion shifts atoms by up to 0.01 Å, which is averaged out in the structure that is given."]}}